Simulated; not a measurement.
{"material": "amorphous Zr₇₂Ta₂₈ oxide", "family": "amorphous high-κ oxides", "design": {"base": "Zr", "second": "Ta", "second_percent": 28, "third": null, "third_percent": 0, "fourth": null, "fourth_percent": 0, "nitrogen": 0}, "nominal_atomic_percent": {"O": 68.15, "Ta": 8.92, "Zr": 22.93}, "method": "One cell of this glass, which learned potentials quenched from the melt and DFT then relaxed. One cell's values scatter about the glass's. Springs kept the hot anions from pairing. So fast a quench leaves more disorder than a real glass has, and the composition may really crystallise or unmix. VASP then calculated the cells in r²SCAN+rVV10 at one k-point, without spin. A cell counts as relaxed if no force is over 0.15 eV/Å. A learned potential proposes how the ions follow a strain or a field, and directions in which it slides are pinned. That can leave one cell's modulus a fifth too high. The moduli are Voigt's averages, an upper bound. Neighbours are counted within 1.32 times the cation's usual distance to its three nearest anions, and their means are over the cations. The mean bond length averages each kind of bond's median. The formation energy is from the elements' crystals and molecules, whose runs had their own cutoff and k-meshes, with no correction. The electrons' responses are plain r²SCAN's. The spectrum is of independent electrons on a finer mesh, with the empty bands raised by HSE06's shift. Tauc's line is fitted where α is 30,000 to 200,000 per cm, and no gap is given where it ends well below the cells' lowest transitions. The index is at 633 nm, from ε∞ in a finite field, with that spectrum's dispersion.", "check_against_measurements": {"summary": "Against measurements on dense films and bulk glasses of oxides and oxynitrides, this method's mean error, and its root-mean-square error in a change, were: density 1% low and 5% (45 cases); Young's modulus 18% low and 21% (29 cases); index 1% high and 3% (34 cases); dielectric constant κ 3% low and 37% (76 cases); Tauc gap 13% low and 23% (31 cases, and 1 with no value). Over amorphous materials of all sorts, they were 1% high and 2% for 50 bond lengths, and 1% high and 13% for 53 coordination numbers. No formation energy or thermal conductivity was compared.", "properties": {"density": {"bar": "met", "least_change_taken_as_resolved": "12%"}, "Young's modulus": {"bar": "missed, with an error in a change of 21% (23% among films), against a bar of 11% and 64% for predicting no change", "least_change_taken_as_resolved": "26%"}, "refractive index": {"bar": "missed, with an error in a change of 4.1% among films, against a bar of 3.5% and 19% for predicting no change", "least_change_taken_as_resolved": "7%"}, "dielectric constant κ": {"bar": "missed, with an error in a change of 37% (45% among films), against a bar of 15% and 90% for predicting no change", "least_change_taken_as_resolved": "57%"}, "Tauc gap": {"bar": "missed, with an error in a change of 23%, against a bar of 9% and 39% for predicting no change", "least_change_taken_as_resolved": "26%"}, "mean bond length": {"bar": "missed, with an error in a change of 2.7% among films, against a bar of 2% and 22% for predicting no change", "least_change_taken_as_resolved": "4%"}, "mean coordination number": {"bar": "missed, with an error in a change of 13% (15% among films), against a bar of 10% and 69% for predicting no change", "least_change_taken_as_resolved": "17%"}}}, "known_limit": "In the comparison with measurements, five of nine films with much La or Zr had a calculated κ of 1.6 to 1.8 times the measured one, though two of LaLuO₃ had a third too little. So a rise in κ that comes from adding either may not be real.", "atoms_in_the_cell": {"O": 66, "Ta": 8, "Zr": 23}, "density_g_per_cm3": 6.324, "youngs_modulus_gpa": 127.875, "mean_coordination": 6.419, "mean_bond_length_angstrom": 2.102, "formation_energy_ev_per_atom": -3.48, "static_dielectric_constant": 23.945, "refractive_index": 2.207, "tauc_gap_ev": 4.715, "bulk_modulus_gpa": 117.52, "shear_modulus_gpa": 48.487, "electronic_dielectric_constant": 4.686, "hse06_gap_between_levels_at_gamma_ev": 4.497, "failures": [], "structure_from_the_learned_potential": {"cubic_cell_side_angstrom": 10.666, "positions_angstrom": {"O": [[9.548, 7.525, 7.356], [1.052, 3.301, 0.246], [6.124, 0.452, 8.334], [4.692, 7.063, 0.702], [2.654, 4.449, 5.7], [10.561, 0.988, 4.435], [4.846, 9.788, 10.568], [5.492, 0.506, 2.403], [8.908, 0.938, 6.741], [9.077, 4.032, 0.653], [7.425, 9.782, 5.736], [1.534, 6.675, 8.378], [2.689, 2.074, 5.184], [0.651, 8.661, 10.013], [9.639, 9.756, 8.415], [0.678, 3.769, 7.983], [7.264, 6.632, 6.474], [4.271, 2.543, 2.679], [7.592, 6.907, 2.598], [8.639, 9.873, 3.114], [0.621, 9.721, 6.253], [4.481, 1.977, 10.652], [9.772, 5.841, 9.641], [6.694, 3.222, 10.265], [3.013, 7.83, 5.758], [10.592, 0.932, 1.874], [0.397, 8.629, 2.642], [2.602, 0.52, 1.457], [4.182, 5.135, 3.3], [7.579, 1.374, 4.195], [7.345, 5.651, 0.402], [7.361, 2.953, 6.803], [2.78, 9.603, 8.868], [2.938, 0.08, 6.68], [2.456, 9.909, 4.19], [6.335, 5.06, 8.586], [5.378, 3.537, 5.237], [4.506, 2.527, 7.974], [5.261, 0.48, 5.353], [3.459, 7.712, 2.841], [4.089, 6.962, 8.579], [3.878, 4.337, 0.66], [4.948, 5.745, 6.536], [2.401, 1.452, 8.932], [6.303, 8.959, 1.998], [2.566, 8.803, 0.895], [9.272, 7.945, 4.796], [1.946, 3.405, 2.997], [0.776, 1.527, 6.941], [7.771, 4.963, 4.776], [9.098, 2.816, 9.153], [0.266, 0.58, 10.11], [9.851, 5.983, 3.115], [2.073, 6.132, 0.294], [5.021, 8.988, 4.124], [5.173, 8.918, 7.1], [0.8, 6.367, 5.283], [9.606, 3.283, 3.085], [8.167, 1.546, 1.427], [10.195, 4.109, 5.567], [6.641, 3.712, 2.501], [1.757, 6.032, 2.893], [8.939, 8.213, 0.812], [2.989, 4.489, 8.554], [7.302, 7.834, 9.335], [8.649, 4.825, 7.554]], "Ta": [[9.148, 1.433, 3.179], [9.187, 8.023, 2.837], [6.643, 4.69, 6.244], [4.153, 9.553, 5.703], [8.091, 4.523, 9.59], [3.425, 6.026, 1.786], [1.522, 0.532, 5.256], [3.821, 3.518, 4.233]], "Zr": [[6.119, 2.194, 1.437], [2.702, 7.793, 9.796], [6.635, 10.157, 3.785], [9.351, 6.109, 5.922], [2.924, 6.108, 6.906], [2.479, 2.784, 7.364], [1.004, 5.0, 9.543], [9.266, 9.433, 6.442], [1.07, 10.542, 8.35], [4.822, 3.825, 9.471], [9.591, 2.851, 7.095], [6.761, 7.589, 0.686], [4.28, 9.52, 1.817], [5.973, 7.244, 7.854], [4.311, 0.451, 9.156], [2.733, 2.524, 1.26], [1.793, 7.75, 4.028], [9.942, 2.181, 0.301], [9.505, 7.953, 9.396], [6.816, 0.997, 6.607], [0.577, 4.632, 3.879], [0.946, 9.978, 1.012], [8.166, 4.897, 2.335]]}}, "structure_relaxed_by_dft": {"cubic_cell_side_angstrom": 10.651, "positions_angstrom": {"O": [[9.52, 7.529, 7.35], [1.049, 3.292, 0.242], [6.147, 0.468, 8.334], [4.669, 7.056, 0.701], [2.675, 4.423, 5.697], [10.531, 1.003, 4.428], [4.839, 9.74, 10.558], [5.498, 0.501, 2.387], [8.882, 0.933, 6.72], [9.068, 4.032, 0.653], [7.386, 9.762, 5.737], [1.532, 6.654, 8.373], [2.699, 2.054, 5.166], [0.661, 8.656, 9.987], [9.622, 9.76, 8.412], [0.689, 3.761, 7.967], [7.255, 6.641, 6.447], [4.263, 2.519, 2.659], [7.574, 6.906, 2.596], [8.629, 9.872, 3.121], [0.619, 9.703, 6.245], [4.476, 1.97, 10.614], [9.748, 5.844, 9.636], [6.683, 3.239, 10.249], [3.016, 7.817, 5.758], [10.559, 0.916, 1.868], [0.404, 8.608, 2.64], [2.604, 0.501, 1.459], [4.169, 5.112, 3.295], [7.543, 1.379, 4.199], [7.336, 5.661, 0.4], [7.37, 2.97, 6.791], [2.793, 9.56, 8.836], [2.912, 0.095, 6.687], [2.452, 9.894, 4.196], [6.354, 5.06, 8.548], [5.392, 3.532, 5.22], [4.519, 2.525, 7.934], [5.232, 0.492, 5.354], [3.45, 7.69, 2.853], [4.091, 6.93, 8.57], [3.882, 4.324, 0.671], [4.947, 5.738, 6.525], [2.419, 1.434, 8.929], [6.291, 8.936, 2.021], [2.557, 8.772, 0.907], [9.271, 7.949, 4.789], [1.95, 3.389, 2.987], [0.772, 1.527, 6.931], [7.789, 4.966, 4.755], [9.083, 2.823, 9.136], [0.273, 0.589, 10.09], [9.845, 5.996, 3.101], [2.063, 6.11, 0.298], [4.985, 8.986, 4.122], [5.14, 8.934, 7.128], [0.812, 6.344, 5.292], [9.598, 3.278, 3.063], [8.143, 1.542, 1.421], [10.189, 4.089, 5.548], [6.623, 3.715, 2.488], [1.751, 6.015, 2.894], [8.927, 8.228, 0.821], [2.984, 4.47, 8.555], [7.281, 7.841, 9.315], [8.669, 4.836, 7.545]], "Ta": [[9.11, 1.424, 3.177], [9.172, 8.006, 2.827], [6.637, 4.7, 6.224], [4.126, 9.554, 5.712], [8.098, 4.533, 9.568], [3.409, 5.997, 1.78], [1.501, 0.536, 5.249], [3.823, 3.488, 4.224]], "Zr": [[6.096, 2.191, 1.424], [2.712, 7.776, 9.793], [6.615, 10.133, 3.79], [9.345, 6.11, 5.908], [2.906, 6.095, 6.899], [2.491, 2.768, 7.354], [0.992, 4.983, 9.537], [9.24, 9.432, 6.43], [1.084, 10.517, 8.343], [4.824, 3.822, 9.438], [9.593, 2.849, 7.08], [6.734, 7.589, 0.683], [4.262, 9.492, 1.844], [5.964, 7.244, 7.833], [4.331, 0.409, 9.135], [2.725, 2.506, 1.246], [1.786, 7.737, 4.03], [9.916, 2.172, 0.305], [9.476, 7.967, 9.378], [6.795, 1.032, 6.59], [0.57, 4.607, 3.859], [0.935, 9.954, 1.011], [8.145, 4.895, 2.34]]}}, "run_times": ["melt and quench on the learned potential PET-MAD-S 1.6 (with VASP's single points, to correct its pressure), 6 runs (97 to 104 atoms): 5,310 to 10,799 s each on 4 vCPUs (AMD EPYC).", "r²SCAN+rVV10 relaxation in VASP, 6 runs (97 to 104 atoms): 208 to 1,345 s each on 16 vCPUs (AMD EPYC, Intel Xeon).", "r²SCAN response to a field in VASP, 4 runs (97 to 104 atoms): 1,460 to 1,926 s each on 16 vCPUs (AMD EPYC).", "r²SCAN+rVV10 force constants in VASP, 4 runs (97 to 104 atoms): 426 to 750 s each on 16 vCPUs (AMD EPYC, Intel Xeon).", "r²SCAN+rVV10 elastic constants in VASP, 6 runs (97 to 104 atoms): 705 to 1,353 s each on 16 vCPUs (AMD EPYC).", "HSE06 levels in VASP, 4 runs (97 to 104 atoms): 166 to 321 s each on 16 vCPUs (AMD EPYC, Intel Xeon).", "r²SCAN optical spectrum in VASP, 4 runs (97 to 104 atoms): 562 to 1,155 s each on 16 vCPUs (AMD EPYC, Intel Xeon)."]}